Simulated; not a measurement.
{"formula": "CdSe", "space_group": "P6_3mc", "property": "the electronic and static permittivities, Born charges and optical vibrations at Γ", "method": {"name": "the dielectric response, starting from the crystal as relaxed in PBEsol", "program": "our DFT code", "run_in": "PBEsol", "as_run": ["Our DFT code calculated the response to a field and the vibrations at Γ by perturbation theory in PBEsol, for the relaxed crystal. The k-mesh may be coarse for the vibrations. It wasn't refined further, since a small error in their forces would change the static permittivity by under 4%."], "by_quantity": ["birefringence: PBEsol, of the electrons alone, at long wavelengths; in size", "refractive index: PBEsol, of the electrons alone, at long wavelengths"], "in_general": "Perturbation theory gives the electronic permittivity and, except in most magnets, the Born charges. Where it can't take the ground state's functional, another stands in. Harmonic vibrations give the ions' part. Against measurements, r²SCAN's electronic permittivity was typically 5% off (HSE06's 2%), at worst 31% high or 66% low, and the top frequency 3%. Across 120 crystals, r²SCAN's static permittivity was typically 4% off below 20, and 21% above. Our DFT code gives the electrons' response and force constants. A repeat uses VASP. Our own scripts take slopes where runs give only forces or Berry phases, impose symmetry and sum rules, find the modes, and apply Gonze and Lee's formulas.", "caveats": ["In our tests r²SCAN's ε∞ was 7% above measurement in GaAs, but 29% in Cu₂O, whose band edge has d states."]}, "caution": "Some of these results are doubtful; see the notes after them.", "structure": {"cell": {"a": 4.303, "c": 7.021}, "sites": [["Cd", "2b", "1/3", "2/3", 0], ["Se", "2b", "1/3", "2/3", 0.3758]], "relaxed_in": "PBEsol", "starting_structure": "a measured one from the Crystallography Open Database"}, "values": {"electronic_permittivity": 7.88, "static_permittivity": 11.1, "refractive_index": 2.808, "birefringence": 0.009, "lowest_optical_vibration_at_Γ_in_cm⁻¹": 33, "highest_vibration_at_Γ_without_the_longitudinal_shift_in_cm⁻¹": 184, "highest_vibration_at_Γ_with_the_longitudinal_shift_in_cm⁻¹": 199}, "notes_on_the_results": {"notes": ["Our DFT code calculated the response to a field and the vibrations at Γ by perturbation theory in PBEsol, for the relaxed crystal. The k-mesh may be coarse for the vibrations. It wasn't refined further, since a small error in their forces would change the static permittivity by under 4%.", "Electronic permittivity ε∞, with the ions held: 7.86 in the plane of a and b and 7.92 along c, with a mean of 7.88. Well below the gap and above the vibrations, the mean gives a refractive index of 2.808, and the birefringence is 0.009, with the higher index for a field along c. In PBEsol, whose gaps are usually too narrow, the least direct gap is only 0.54 eV, so the index and the figures that follow from it may be too large. In our tests r²SCAN's ε∞ was 7% above measurement in GaAs, but 29% in Cu₂O, whose band edge has d states.", "Born charges in e, as means over directions: Cd +2.19, Se −2.19. For a shift and a field along c they are +2.27 and −2.27.", "Static permittivity, with the ions free and the cell held: 10.9 in the plane of a and b and 11.5 along c, with a mean of 11.1. Of the 3.25 that the ions add to the mean, 2.05 comes from the vibration at 169 cm⁻¹ (kinetic energy 59% Se and 41% Cd) and 1.20 from that at 164 cm⁻¹ (59% Se and 41% Cd). The polar vibrations' mean frequency, weighted by what each adds and taken over inverse squares, is 167 cm⁻¹.", "Optical vibrations at Γ, without the longitudinal shift, in cm⁻¹: 33 (×2), 121, 164*, 169* (×2), 172 (×2), 184. Those marked * are infrared-active. The lowest one's kinetic energy is 65% Cd and 35% Se, and the highest one's 86% Se and 14% Cd. With the field that a long polar wave brings, the highest frequency in any direction is 199 cm⁻¹, and that vibration's kinetic energy is 59% Se and 41% Cd."], "on_the_method": {"caveats": ["In PBEsol, whose gaps are usually too narrow, the least direct gap is only 0.54 eV, so the index and the figures that follow from it may be too large."]}}, "run_times": {"this_calculation": ["Our DFT code, PBEsol DFPT Γ-point phonons, permittivity and Born charges with their ground state (4 atoms, 486 k-points, 3,240-point non-uniform k-mesh for the field's response in a reduced basis): 4.1 min on 4 vCPUs (Intel Xeon)."]}}